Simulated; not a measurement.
{"formula": "BaRh3", "space_group": "R-3m", "property": "orbital make-up of the electronic states", "method": {"name": "r²SCAN, with Löwdin's projections of the states", "program": "our DFT code", "known_error": "In our tests on 61 crystals, our DFT code and VASP agreed within 0.05 eV on a centre and 1 point on a share nine times in ten, but another choice of orbitals often changes a share by 10 to 60% of itself, and typically moves a centre by 0.1 eV, or by 0.3 for an early metal's d and 0.7 for a metal's p."}, "notes": ["Our DFT code projects the states on free atoms' orbitals, made orthogonal by Löwdin's method, and our own script averages over energy, so counts and shares are approximate.", "A shell's centre is the mean energy of the middle 80% of its filled states, over all its element's atoms, and its marks are the means around their 10% and 90% points. Its count includes its share of the bonds, so a formally empty shell has one too.", "Energies are from the Fermi level, and states are counted down to −12 eV, or −17 for Ba 5p. A shell may have gaps between its marks, so its centre is a mean and needn't be a level. Weight in a distant band can pull a mark far out, and the centre too.", "Densities of states are of both spins, and are converged to about 5%, except beside narrow peaks and in dips. Those at the Fermi level are averaged over about 0.1 eV, so beside a steep edge they take in its tail.", "The rest of the states lies in shells that aren't named, such as most elements' outer s, or in no orbital, as between the atoms. Most metals' empty p shells aren't projected on, so their neighbours' counts and shares take in part of that weight.", "The empty d shell of Ba is projected on for the shares, and not for the counts.", "The d shell of Ba is wide enough to take in part of the neighbours' states, so its weight at the Fermi level can be too high.", "These states are calculated without spin–orbit coupling, which would split Ba 5p."], "values": {"filled_shells": {"Ba 5p": {"electrons_per_atom": 5.9, "centre_eV": -12.65, "lower_mark_eV": -13.4, "upper_mark_eV": -11.0}, "Rh 4d": {"electrons_per_atom": 8.4, "centre_eV": -2.1, "lower_mark_eV": -4.0, "upper_mark_eV": -0.5}}, "states_at_the_fermi_level_per_eV_per_atom": 1.05, "mean_states_per_eV_per_atom_in_ranges_from_the_fermi_level": {"−1.5 to 0 eV": 1.8, "−0.3 to 0 eV": 1.37, "0 to 0.3 eV": 0.85, "0 to 1.5 eV": 0.67}, "shares_at_the_fermi_level_percent": {"Rh 4d": 85, "Ba 5d": 6, "the rest": 10}, "states_at_the_fermi_level_per_eV_per_atom_of_its_element": {"Ba 5d": 0.24, "Rh 4d": 1.18}}, "structure": {"cell": {"a": 5.514, "c": 26.433}, "sites": [["Ba", "3a", 0, 0, 0], ["Ba", "6c", 0, 0, 0.1405], ["Rh", "3b", 0, 0, 0.5], ["Rh", "6c", 0, 0, 0.3301], ["Rh", "18h", 0.16, 0.84, 0.4113]], "relaxed_in": "r²SCAN", "starting_structure": "a calculated one from the Alexandria database"}, "ground_state": {"method": "r²SCAN", "program": "our DFT code", "energy_above_hull_meV_per_atom": 73, "magnetic_order": "none"}, "notes_on_the_results": {"notes": ["Within 1.5 eV of the Fermi level the density of states, per eV and atom and averaged over about 0.1 eV, is highest (2.46) at −0.65 eV. It stays above half of that from −2.98 to −0.08 eV, which reaches beyond those 1.5 eV. Within 1.5 eV of the Fermi level it is lowest (0.31) at +1.40 eV."]}, "run_times": {"this_property": ["Our DFT code, r²SCAN single point with density of states, 2 runs (12 atoms, 8×8×8 k-mesh, 14×14×14 k-mesh for the density of states): 58 to 81 s each on 16 vCPUs (Intel Xeon).", "Of these, the runs added for the analysis of the shells (methods run: r²SCAN) used 15 vCPU-minutes.", "Of these, the runs added for the analysis of the Fermi level (methods run: r²SCAN) used 22 vCPU-minutes.", "A calculation may also rest on runs that weren't added for it."]}}